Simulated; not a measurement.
{"formula": "CoSO4", "space_group": "I-4", "property": "Bader charges", "method": {"name": "r²SCAN+U (U = 2.3 eV on Co), with Bader's analysis of the density", "program": "our DFT code", "known_error": "In our tests on over 100 crystals, our DFT code's and VASP's mean charges of an element differed by 0.01 e in the median, and by about 0.3 e at most, in perchlorates, where our DFT code's match a calculation with all the electrons."}, "notes": ["A Bader charge is not an oxidation state: in a salt it's usually smaller, and in an alloy it also counts how the atoms share the space.", "Our own script averages the atoms' charges, and gives any maximum of the density on a bond between two like atoms of a non-metal or metalloid to those atoms.", "The remaining notes are on the crystal's structure and ground state.", "In our tests on oxides, the gap in r²SCAN with a U missed measured ones by 0.5 eV on average, and was about as often too wide as too narrow.", "r²SCAN+U can choose the wrong magnetic order, or give one to a crystal that really has none."], "caution": "The crystal's structure or ground state is in some doubt; see the notes after the results.", "values": {"mean_charges_e": {"Co": 1.48, "S": 4.1, "O": -1.39}, "mean_basin_volumes_Å3": {"Co": 11.9, "S": 3.5, "O": 17.6}}, "structure": {"cell": {"a": 5.012, "c": 7.322}, "sites": [["Co", "2a", 0, 0, 0], ["S", "2c", 0, 0.5, 0.25], ["O", "8g", 0.1457, 0.3041, 0.1363]], "relaxed_in": "r²SCAN+U (U = 2.3 eV on Co)", "starting_structure": "a calculated one from the Alexandria database"}, "ground_state": {"method": "r²SCAN+U", "program": "our DFT code", "energy_above_hull_meV_per_atom": 49, "magnetic_order": "antiferromagnetic"}, "notes_on_the_results": {"notes": ["The basins leave out 7% of the cell, where the density is under 0.001 electrons per bohr³.", "The remaining notes are on the crystal's structure and ground state.", "The crystal's relaxation moved far from the starting structure.", "The crystal lies 49 meV per atom above another structure of this formula, one from the Materials Project in space group Cmcm."]}, "run_times": {"this_property": ["Our DFT code, r²SCAN+U single point with Bader charges (12 atoms, 216 k-points, spin-polarised): 96 s on 4 vCPUs (Intel Xeon)."]}}